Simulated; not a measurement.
{"formula": "Cu2InBSe4", "space_group": "I-4", "property": "point defect", "of": {"defect": "Se on B's site"}, "method": {"name": "HSE06 supercell at one k-point, with the atoms held where r²SCAN left them after a search in PBEsol, and corrected for its size", "program": "VASP 6.6.1, with our DFT code for the band gap and the permittivities, our DFT code for the step to the valence-band top, and pydefect 0.10.1 for the correction", "known_error": "This sort of defect wasn't checked systematically, but donors' levels deeper than 0.1 eV were 0.3 eV from measured ones on average, and anion vacancies' 0.5 eV. Any check of this hybrid's levels against measurement, here or in the notes, used r²SCAN's step from the supercell's highest filled level to the valence-band top. None was repeated with the hybrid's own step, which is used here. That step is calculated in our DFT code, and is taken to be the same in VASP."}, "notes": ["Only the nearest neighbours are listed, so longer bonds may be left out.", "The remaining notes are on the crystal's structure and ground state.", "r²SCAN puts Cu's and Ag's filled d levels too high, so such a compound's gap is typically 0.6 to 1.1 eV too narrow, and can close."], "caution": "Some of these results are doubtful; see the notes after them.", "structure": {"cell": {"a": 5.515, "c": 10.827}, "sites": [["Cu", "2a", 0, 0, 0], ["Cu", "2c", 0, 0.5, 0.25], ["In", "2b", 0, 0, 0.5], ["B", "2d", 0, 0.5, 0.75], ["Se", "8g", 0.2059, 0.2615, 0.8579]], "relaxed_in": "r²SCAN", "starting_structure": "a calculated one from the Open Quantum Materials Database"}, "values": {"host_band_gap_eV": 1.72, "stable_charges": null, "transition_levels": [{"charges": "+1/0", "above_valence_band_eV": 0.39, "below_conduction_band_eV": 1.32}, {"charges": "0/-2", "above_valence_band_eV": null, "below_conduction_band_eV": null}, {"charges": "-2/-3", "above_valence_band_eV": 1.3, "below_conduction_band_eV": 0.42}]}, "ground_state": {"method": "r²SCAN", "program": "our DFT code", "energy_above_hull_meV_per_atom": 51, "magnetic_order": "none"}, "notes_on_the_results": {"notes": ["Charges from +3 to −3 were calculated, in a supercell of 48 atoms whose images lie 10.3 Å apart. There, at one mean-value k-point, away from Γ, VASP relaxed 26 defect structures with PBEsol, and then, with r²SCAN, the best at each charge that the defect held. A relaxation stops, often at its first step in the second functional, once it is predicted to gain under 4 meV more in the first or 8 meV in the second, and that gain is counted. One that runs out of steps may have up to 50 meV left. The size correction (after Kumagai and Oba) uses a static permittivity of 11.8.", "VASP then ran HSE06 on five of the defect's structures and on the perfect cell, with the atoms held. Those are the states that were stable in r²SCAN or might become so, and the hybrid hasn't tested any other charge. The valence-band top is the perfect cell's highest level, moved by HSE06's own step from its k-point to the true top, and the gap of 1.7 eV is HSE06's by our DFT code. The step from the perfect cell's highest filled level to the valence-band top is 0.19 eV, by two HSE06 runs in our DFT code on r²SCAN's structures: the perfect supercell at its one k-point, and the crystal's own cell on a k-mesh. Having only one k-point shifts that level, usually downwards through the exact exchange, and counting the step from it cancels that error.", "At a charge of −1 it was run only without spin, between two states that have spin. So a lower state there may have been missed, and the level that skips it isn't settled.", "As the Fermi level rises through the gap, the defect's charge seems to go from +1 to 0, then −2, then −3. (+1/0) lies 0.39 eV above the valence-band top and 1.32 eV below the conduction-band bottom. (0/−2) isn't settled, and came out 0.98 eV above the valence-band top and 0.73 eV below the conduction-band bottom. It takes more than one electron at once (negative U), and there the charge −1 lies 0.15 eV higher. (−2/−3) lies 1.30 eV above the valence-band top and 0.42 eV below the conduction-band bottom.", "At a charge of +1, it has 4 Se at 2.55 to 2.59 Å, where B had 4 Se at 2.09 Å. At a charge of 0, with one unpaired electron and 43% of the atoms' spin on two Se, it has 3 Se at 2.49 to 2.58 Å, where B had 4 Se at 2.09 Å (of which 1 Se is now 3.14 Å away), and lies 0.9 Å off the site. At a charge of −2, with one unpaired electron and 63% of the atoms' spin on two Se and two Cu, it has 1 Cu at 2.47 Å, 2 Se at 2.60 to 2.66 Å and 1 In at 2.68 Å, where B had 4 Se at 2.09 Å (of which 2 Se are now 3.21 to 3.34 Å away), and lies 1.5 Å off the site, and one Se atom has moved 1.6 Å away from the defect's site. At a charge of −3, it has 1 Cu at 2.46 Å, 1 In at 2.65 Å and 2 Se at 2.66 Å, where B had 4 Se at 2.09 Å (of which 2 Se are now 3.27 to 3.43 Å away), and lies 1.7 Å off the site, and one Se atom has moved 1.7 Å away from the defect's site.", "Not every starting structure settled in the search for a distortion that traps a hole at a charge of −1, so a lower state at a charge of 0 may have been missed."]}, "run_times": {"this_property": ["Our DFT code, r²SCAN single point (8 atoms, 4×4×4 k-mesh): 8 s on 4 vCPUs (AMD EPYC).", "Our DFT code, HSE06 single point with band energies (8 atoms, 5×5×5 k-mesh, bands at 2 k-points): 72 s on 16 vCPUs (AMD EPYC).", "Our DFT code, r²SCAN single point with band energies (8 atoms, 128 k-points, bands at 4 k-points): 11 s on 4 vCPUs (AMD EPYC).", "Our DFT code, r²SCAN DFPT Γ-point phonons, permittivity and Born charges with their ground state (8 atoms, 128 k-points, 432-point k-mesh for the density and further k-points of its own for the field's response): 2.2 min on 16 vCPUs (AMD EPYC).", "pydefect, finite-size charge corrections, 30 runs: 2 to 4 s each on 4 vCPUs, summing to 72 s.", "Our DFT code, HSE06 single point of the perfect supercell for the step to the valence-band top (48 atoms, 1 k-point): 36 s on 16 vCPUs (Intel Xeon).", "Our DFT code, HSE06 single point with band edges for the step to the valence-band top (8 atoms, 125 k-points): 37 s on 16 vCPUs (Intel Xeon).", "Its runs, timed or not, include those on the perfect crystal, and the semilocal search for the defect's structures."]}}